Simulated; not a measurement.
{"formula": "TlAgSe", "space_group": "Pnma", "property": "Seebeck coefficient against doping and temperature", "of": {"carriers": "holes"}, "method": {"name": "Boltzmann equation at a constant relaxation time, on HSE06's bands with spin–orbit coupling, as our own script fitted them to its levels and r²SCAN's", "program": "The DFT code and BoltzTraP2 26.3.1", "known_error": "In our tests on 16 doped crystals with gaps under 1 eV in r²SCAN, it missed 66 measured coefficients by 20 μV/K in the median, and nine in ten by under 70. Our checks add no k-points between the lines that a note describes, so a value can occasionally be off by several times what they show, above all where many bands cross near an edge, as in a supercell."}, "notes": ["Each mass is that of one parabolic band with as many holes and the same conductivity or Seebeck coefficient. Those are of the holes alone, and count the undoped crystal's own among them.", "The values without an axis are for grains of all orientations side by side.", "While one sign of carrier conducts, the coefficient depends on how the relaxation time changes with energy, and not on its length. The second set of values has scattering in proportion to the density of states, which in doped crystals missed measurements by more, nearly always falling short, and sometimes had the wrong sign.", "Doping only moves the Fermi level in the static crystal's bands, which is crude at 10²¹ per cm³. Phonon drag and polarons are left out, and whether the crystal can be so doped or so heated isn't calculated.", "The remaining notes are on the crystal's structure and ground state.", "r²SCAN puts Cu's and Ag's filled d levels too high, so such a compound's gap is typically 0.6 to 1.1 eV too narrow, and can close.", "With spin–orbit coupling a gap in r²SCAN is usually too narrow, so it needn't be nearer the real one than the gap without."], "caution": "Some of these results are doubtful; see the notes after them.", "values": {"net_doping_per_cm3": [1e+18, 1e+19, 1e+20, 1e+21], "seebeck_coefficient_microvolt_per_K": {"300 K": [558, 361, 175, 53], "600 K": [651, 453, 260, 104], "900 K": [565, 512, 318, 147]}, "seebeck_coefficient_with_scattering_by_density_of_states_microvolt_per_K": {"300 K": [499, 304, 131, 5], "600 K": [590, 392, 201, 38], "900 K": [206, 436, 248, 74]}, "seebeck_coefficient_by_axis_microvolt_per_K": {"a": {"300 K": [null, null, 175, 52], "600 K": [651, 453, 260, 108], "900 K": [585, 515, 321, 153]}, "b": {"300 K": [555, 358, 173, 53], "600 K": [648, 450, 257, 99], "900 K": [558, 506, 313, 140]}, "c": {"300 K": [563, 366, 180, 53], "600 K": [657, 459, 265, 107], "900 K": [544, 516, 322, 147]}}, "conductivity_over_relaxation_time_1e18_per_ohm_m_s": {"300 K": [0.048, 0.48, 4.9, 42], "600 K": [0.046, 0.46, 4.5, 39], "900 K": [0.048, 0.41, 4.1, 36]}, "conductivity_over_relaxation_time_by_axis_1e18_per_ohm_m_s": {"a": {"300 K": [null, null, 5.6, 48], "600 K": [0.053, 0.53, 5.2, 45], "900 K": [0.055, 0.48, 4.7, 42]}, "b": {"300 K": [0.058, 0.58, 5.8, 49], "600 K": [0.054, 0.54, 5.3, 45], "900 K": [0.055, 0.48, 4.7, 40]}, "c": {"300 K": [0.031, 0.31, 3.2, 30], "600 K": [0.031, 0.31, 3.1, 28], "900 K": [0.033, 0.29, 2.8, 25]}}, "undoped_seebeck_coefficient_microvolt_per_K": {"600 K": -321, "900 K": -224}, "undoped_seebeck_coefficient_with_scattering_by_density_of_states_microvolt_per_K": {"600 K": -741, "900 K": -492}, "undoped_seebeck_coefficient_by_axis_microvolt_per_K": {"a": {"600 K": -299, "900 K": -163}, "b": {"600 K": -300, "900 K": -235}, "c": {"600 K": -388, "900 K": -290}}, "undoped_conductivity_over_relaxation_time_1e18_per_ohm_m_s": {"600 K": 0.0006, "900 K": 0.029}, "undoped_conductivity_over_relaxation_time_by_axis_1e18_per_ohm_m_s": {"a": {"600 K": 0.00068, "900 K": 0.031}, "b": {"600 K": 0.00068, "900 K": 0.034}, "c": {"600 K": 0.00045, "900 K": 0.023}}, "undoped_carriers_of_each_sign_per_cm3": {"600 K": 4200000000000000.0, "900 K": 2.3e+17}, "fermi_level_below_the_valence_band_top_eV": {"300 K": [-0.1, -0.04, 0.04, 0.21], "600 K": [-0.26, -0.14, -0.01, 0.19], "900 K": [-0.44, -0.26, -0.08, 0.16]}, "conductivity_mass_in_electron_masses": {"300 K": [0.59, 0.59, 0.58, 0.67], "600 K": [0.61, 0.61, 0.62, 0.72], "900 K": [0.68, 0.68, 0.69, 0.79]}, "seebeck_mass_in_electron_masses": {"300 K": [1.7, 1.7, 1.7, 1.8], "600 K": [1.7, 1.7, 1.7, 1.9], "900 K": [1.8, 1.8, 1.8, 2.0]}, "highest_power_factor_over_relaxation_time_1e10_W_per_m_K2_s": {"300 K": 16, "600 K": 43, "900 K": 77}, "doping_at_that_power_factor_per_cm3": {"300 K": 2e+20, "600 K": 7e+20, "900 K": 1e+21}, "seebeck_coefficient_at_that_power_factor_microvolt_per_K": {"300 K": 137, "600 K": 124, "900 K": 147}, "gap_of_these_bands_eV": 0.99}, "structure": {"cell": {"a": 8.419, "b": 4.67, "c": 7.559}, "sites": [["Tl", "4c", 0.0035, 0.25, 0.181], ["Ag", "4c", 0.3268, 0.25, 0.9155], ["Se", "4c", 0.1812, 0.25, 0.6016]], "relaxed_in": "r²SCAN", "starting_structure": "a calculated one from the Materials Project"}, "ground_state": {"method": "r²SCAN", "program": "dft", "energy_above_hull_meV_per_atom": 0, "magnetic_order": "none"}, "notes_on_the_results": {"notes": ["The bands are r²SCAN's, corrected by a fit to HSE06's own levels at 38 k-points. Near the edges the fit misses a point that is left out of it by about 7 meV, on average.", "The bands have a gap of 0.99 eV, against a gap of 0.75 eV in r²SCAN with spin–orbit coupling. HSE06 was made self-consistent on a thin k-mesh, which can widen a narrow gap by about 0.05 eV.", "Within 0.3 eV of their top, the valence bands have maxima at a point near k = (0, 0.39, 0) (2 valleys), at a point near k = (0.21, 0, 0) (2 valleys, 0.02 eV lower) and at Γ (one valley, shared by 2 bands, 0.22 eV lower). Here k is in the reciprocal axes of the conventional cell. Valleys with a barrier of under 15 meV between them count as one. Where two bands cross, the interpolation can make the crossing look like a valley.", "The sums count the calculated bands' states within 1.2 eV of the band edges, with BoltzTraP2's limit on the Fermi function's argument (fd._FD_XMAX) set to 60. For the second set, our script finds the mean squared velocity at each energy in bins of 0.005 meV, on up to eight randomly shifted k-meshes.", "BoltzTraP2 interpolated the bands from 1,040 k-points that symmetry leaves distinct, and misses further points near the edges by about 2 meV. The crystal's lattice planes lie up to 8.4 Å apart, so each k-point near a band edge was put on a line of 12 across the zone, at right angles to those planes. As a check, the sums were repeated with lines of half as many, and with a Fourier series that is smoother from one line to the next, each time with other random shifts. That changes the given tables of Seebeck coefficients and conductivities by 4% or less, with a coefficient's size taken as at least 86 μV/K and at most 500. Any that it changes by over 5%, or doesn't give, is null, as is an axis's coefficient wherever its conductivity is. So is any mass or power factor that rests on one, or itself changes by over 10%, or whose best doping isn't settled.", "The undoped crystal's own electrons and holes change the coefficient by 10 μV/K or more up to 10¹⁸ per cm³ at 900 K, and the second set's often at heavier doping and lower temperature too. Those values hang on the gap, and on giving electrons and holes the same relaxation time.", "The undoped values hang on the gap, and the coefficient above all on the assumption that electrons and holes have the same relaxation time. At 600 K they hold only for a perfect crystal, since a real one's defects can outnumber so few carriers. At 300 K so few carriers cross the gap that they aren't given.", "The highest power factor is sought among the dopings of 10¹⁷ to 10²¹ per cm³ that give the coefficient the carriers' own sign, and leave the Fermi level within 0.5 eV of the gap. At 900 K it is still rising at one of those limits."]}, "run_times": {"this_property": ["r²SCAN+SOC single point with band energies, 12 runs (12 atoms, 60 k-points): from 14 s (bands at 8 k-points) to 61 s (bands at 40 k-points) on 16 vCPUs, summing to 6.7 min.", "Gaussian-process model of a hybrid's correction to the bands, 3 runs: 1 to 2 s each on 4 vCPUs (AMD EPYC), summing to 5 s.", "HSE06+SOC single point with band energies, 4 runs (12 atoms, 18 k-points, light settings): from 99 s to 1.9 min (both of those: bands at 6 k-points) on 32 vCPUs (Intel Xeon), summing to 7.1 min.", "r²SCAN+SOC single point with band energies, 8 runs (12 atoms, 60 k-points): from 76 s (bands at 79 k-points) to 1.8 min (bands at 78 k-points) on 16 vCPUs (Intel Xeon), summing to 12 min.", "BoltzTraP2, band interpolation and Boltzmann transport, 3 runs (12 atoms, 11 bands): from 19 s to 38 s (both of those: 1,040 irreducible k-points) on 4 vCPUs (AMD EPYC), summing to 86 s.", "BoltzTraP2, band interpolation and search for valleys (12 atoms, 11 bands, 416 irreducible k-points): 12 s on 4 vCPUs (AMD EPYC).", "Together these used 9.0 vCPU-hours."]}}